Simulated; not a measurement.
{"formula": "CuAlS2", "space_group": "P-4m2", "property": "Seebeck coefficient against doping and temperature", "of": {"carriers": "electrons"}, "method": {"name": "Boltzmann equation at a constant relaxation time, on r²SCAN's bands with spin–orbit coupling", "program": "The DFT code and BoltzTraP2 26.3.1", "known_error": "In our only tests with gaps over 1 eV in r²SCAN, on three oxides and TiCoSb, whose gaps reach 2.2 eV, it fell short of all 14 measured coefficients, typically by a third."}, "notes": ["BoltzTraP2 interpolated the bands from 178 k-points that symmetry leaves distinct, and misses further points near the edges by about 1 meV.", "Each mass is that of one parabolic band with as many electrons and the same conductivity or Seebeck coefficient.", "The values without an axis are for grains of all orientations side by side.", "While one sign of carrier conducts, the coefficient depends on how the relaxation time changes with energy, and not on its length. The second set of values has scattering in proportion to the density of states, which in doped crystals missed measurements by more, nearly always falling short, and sometimes had the wrong sign.", "Doping only moves the Fermi level in the static crystal's bands, which is crude at 10²¹ per cm³. Phonon drag and polarons are left out, and whether the crystal can be so doped or so heated isn't calculated.", "The remaining notes are on the crystal's structure and ground state.", "r²SCAN puts Cu's and Ag's filled d levels too high, so such a compound's gap is typically 0.6 to 1.1 eV too narrow, and can close."], "structure": {"cell": {"a": 3.709, "c": 5.326}, "sites": [["Cu", "1a", 0, 0, 0], ["Al", "1c", 0.5, 0.5, 0.5], ["S", "2g", 0, 0.5, 0.2529]], "relaxed_in": "r²SCAN", "starting_structure": "a calculated one from the Open Quantum Materials Database"}, "values": {"net_doping_per_cm3": [1e+18, 1e+19, 1e+20, 1e+21], "seebeck_coefficient_microvolt_per_K": {"300 K": [-328, -152, -82, -39], "600 K": [-463, -277, -149, -79], "900 K": [-567, -375, -214, -118]}, "seebeck_coefficient_with_scattering_by_density_of_states_microvolt_per_K": {"300 K": [-271, -97, 3, 5], "600 K": [-361, -170, -31, -3], "900 K": [-431, -237, -76, -17]}, "seebeck_coefficient_by_axis_microvolt_per_K": {"a": {"300 K": [-327, -151, -76, -43], "600 K": [-456, -270, -144, -86], "900 K": [-562, -370, -213, -128]}, "c": {"300 K": [-330, -156, -96, -29], "600 K": [-479, -294, -162, -63], "900 K": [-578, -385, -217, -96]}}, "conductivity_over_relaxation_time_1e18_per_ohm_m_s": {"300 K": [0.1, 0.99, 7.7, 50], "600 K": [0.088, 0.86, 7.2, 50], "900 K": [0.074, 0.73, 6.6, 50]}, "conductivity_over_relaxation_time_by_axis_1e18_per_ohm_m_s": {"a": {"300 K": [0.11, 1.1, 8.0, 51], "600 K": [0.095, 0.92, 7.4, 52], "900 K": [0.078, 0.76, 6.7, 52]}, "c": {"300 K": [0.08, 0.77, 7.1, 49], "600 K": [0.074, 0.73, 6.8, 47], "900 K": [0.067, 0.66, 6.2, 45]}}, "fermi_level_above_the_conduction_band_bottom_eV": {"300 K": [-0.03, 0.05, 0.2, 0.47], "600 K": [-0.13, 0.0, 0.17, 0.45], "900 K": [-0.27, -0.09, 0.12, 0.43]}, "conductivity_mass_in_electron_masses": {"300 K": [0.28, 0.29, 0.37, 0.56], "600 K": [0.32, 0.33, 0.39, 0.56], "900 K": [0.38, 0.39, 0.43, 0.57]}, "seebeck_mass_in_electron_masses": {"300 K": [0.27, 0.29, 0.62, 1.3], "600 K": [0.39, 0.42, 0.65, 1.4], "900 K": [0.59, 0.61, 0.78, 1.5]}, "highest_power_factor_over_relaxation_time_1e10_W_per_m_K2_s": {"300 K": 7.5, "600 K": 31, "900 K": 70}, "doping_at_that_power_factor_per_cm3": {"300 K": 1e+21, "600 K": 1e+21, "900 K": 1e+21}, "seebeck_coefficient_at_that_power_factor_microvolt_per_K": {"300 K": -39, "600 K": -79, "900 K": -118}, "with_a_coefficient_of_at_least_100_microvolt_per_K": {"highest_power_factor_over_relaxation_time_1e10_W_per_m_K2_s": {"300 K": 2.9, "600 K": 21}, "doping_at_that_power_factor_per_cm3": {"300 K": 3e+19, "600 K": 3e+20}, "seebeck_coefficient_at_that_power_factor_microvolt_per_K": {"300 K": -100, "600 K": -101}}, "gap_of_these_bands_eV": 1.93}, "ground_state": {"method": "r²SCAN", "program": "dft", "energy_above_hull_meV_per_atom": 13, "magnetic_order": "none"}, "notes_on_the_results": {"notes": ["The bands have a gap of 1.93 eV, against a gap of 1.96 eV without spin–orbit coupling.", "Within 0.3 eV of their bottom, the conduction bands have minima at Γ (one valley) and at M (one valley, shared by 2 bands, 0.16 eV higher). Valleys with a barrier of under 15 meV between them count as one.", "The highest power factor is sought among the dopings of 10¹⁷ to 10²¹ per cm³ that give the coefficient the carriers' own sign, and leave the Fermi level within 0.5 eV of the gap. At 300, 600 and 900 K it is still rising at one of those limits. At 300 and 600 K its coefficient is under 100 μV/K in size, so the carriers' own conduction of heat would leave a poor thermoelectric.", "The remaining notes are on the crystal's structure and ground state.", "The crystal lies 13 meV per atom above another structure of this formula, a measured one (COD 9009930) in space group I-42d."]}, "run_times": {"this_property": ["r²SCAN+SOC single point with band energies, 3 runs (4 atoms, 108 k-points): from 9 s (bands at 27 k-points) to 21 s (bands at 119 k-points) on 4 vCPUs (AMD EPYC), summing to 43 s.", "BoltzTraP2, band interpolation and Boltzmann transport (4 atoms, 10 bands, 178 irreducible k-points): 6 s on 4 vCPUs (AMD EPYC).", "BoltzTraP2, band interpolation and search for valleys (4 atoms, 10 bands, 178 irreducible k-points): 5 s on 4 vCPUs (AMD EPYC).", "Together these used 3.6 vCPU-minutes."]}}